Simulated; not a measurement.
{"conductor": "Ni (fcc)", "space_group": "Fm-3m (225)", "shape": "a free-standing wire along [110]", "atoms_in_the_bare_cut's_repeat": "Ni14", "nominal_diameter_nm_at_PBEsol's_lattice": 0.87, "series": ["The wires of Ni (fcc) along [110]", "Conductors' bare wires of about 0.8 nm in diameter"], "about": "The ballistic conductance counts the channels that are open along the current, with the atoms at rest. It's the most that this perfect periodic structure could pass, with ideal contacts, and isn't a resistivity: a real line conducts far less once it's longer than a mean free path, and roughness can scatter its surface's states most.", "method": "Plane-wave PAW DFT in VASP, in PBEsol, r²SCAN and RPBE, at 450 eV, with the datasets Ni, about 11 Å of vacuum and no dipole correction. The structure is PBEsol's, and in r²SCAN and RPBE it's scaled evenly to that method's own bulk volume, without being relaxed again. The self-consistent run, which gives the work function, has a Gaussian smearing of 0.06 eV, and k-points that span 60 Å or more. In its fixed potential we took the bands and their slopes at 78 k-points in PBEsol, on a mesh that is 3 times as fine near the Fermi level. Our own script then continued each level linearly across its cell of that mesh, found the chemical potential at 300 K, and averaged the number of open channels over the electrons' energies. The bulk's values are calculated likewise, along the same direction. The nominal diameter and cross-section are those of a cylinder that holds the conductor's atoms at the bulk's mean volume for an atom. The excess energy is at 0 K, over as much of the bulk crystal as its atoms make. 1 fΩ m² is 10⁻¹⁵ Ω m², and one quantum is 77.5 µS.", "structure_found_by": "Of the round cuts of about this diameter through the crystal, we took the one that breaks the fewest bonds for its girth, by a count of bonds and not by DFT. It keeps PBEsol's bulk lattice along its axis, in the shortest repeat. PBEsol relaxed all its atoms, both as cut and from a shaken start with no symmetry. The shaken one ended no lower, to within 6 meV, so PBEsol then relaxed the other. Longer repeats and other packings weren't searched, so it needn't be the lowest form, and a real wire might reconstruct or break up. PBEsol's relaxation has 0.1 eV of smearing, and k-points that span 80 Å or more. With those it also tried a start with parallel moments and one with mixed signs. As in the bulk, it was relaxed with moments, and the lowest state was kept. The other methods start from its moments. Each method's final run also started from larger moments, whose state is taken, with no further relaxation, if it's over 3 meV lower. PBEsol was also searched again with its final run's settings, from parallel and mixed moments, and the lowest settled state is taken if it's over 3 meV lower, in that method alone and with no further relaxation. Another magnetic order may be lower still.", "tests": "Our sums gave free electrons' exact conductance within 1% in one, two and three dimensions, but they can miscount at a node or a small gap, usually upwards, unless the mesh there is very fine. Several metals' bulk conductances are within about 1% of those that a second code, our DFT code, gave by another method, and CoSi's and CuAl2's within 3%. A finer mesh moved most tested bulks' by at most about 1%. In six wires, of Cu, Ru, Mo, NiAl, CoSi and NbAs, a cutoff of 600 eV, 5 Å more vacuum or denser k-points in the self-consistent run moved r²SCAN's conductance by at most 1.3%, its excess energy by 0.2% and its work function by 0.09 eV (2%). Two other settings matter more. ", "lab_check": "The conductance hasn't been checked against measurements. The work functions missed our check, on 24 clean faces of ten elements, in films of 1.5 nm or more, against Derry, Kern and Worth's recommended values (as arXiv:1902.07811 quotes them). On average r²SCAN's were 0.28 eV (5.9%) off, PBEsol's 0.20 eV (4.2%) and RPBE's 0.41 eV (8.7%), mostly too low, where our mark was 5%. Their changes between faces were 38 to 43% off, against a mark of 35%, though about 89% had the right sign.", "results": {"PBEsol": {"ballistic_conductance_along": {"[110]": {"in_quanta_of_2e2_over_h": 12.7, "per_area_of_the_cross_section_per_fOhm_m2": 1.66, "the_bulk's_per_fOhm_m2": 1.9, "over_the_bulk's": 0.871, "quanta_with_the_chemical_potential_shifted_by_eV": {"-0.2": 12.2, "-0.1": 12.5, "+0.1": 12.1, "+0.2": 11.3}, "percent_in_the_up_spin": 33, "conductivity_over_the_bulk's_if_all_states_had_one_lifetime": 0.866}}, "density_of_states_at_the_chemical_potential_per_eV_and_atom_of_the_conductor": 2.03, "the_bulk's_density_of_states": 1.67, "work_function_eV": 4.8, "excess_energy_eV_per_atom": 0.794, "excess_energy_per_nominal_surface_J_m2": 2.66, "moments_in_the_atoms'_spheres_muB": {"least": 0.68, "most": 0.71, "sum": 9.68}}, "r²SCAN": {"lengths_scaled_by": 1.0049, "ballistic_conductance_along": {"[110]": {"in_quanta_of_2e2_over_h": 13.0, "per_area_of_the_cross_section_per_fOhm_m2": 1.68, "the_bulk's_per_fOhm_m2": 1.7, "over_the_bulk's": 0.992, "quanta_with_the_chemical_potential_shifted_by_eV": {"-0.2": 11.6, "-0.1": 11.2, "+0.1": 12.8, "+0.2": 13.0}, "percent_in_the_up_spin": 38, "conductivity_over_the_bulk's_if_all_states_had_one_lifetime": 1.08}}, "density_of_states_at_the_chemical_potential_per_eV_and_atom_of_the_conductor": 0.963, "the_bulk's_density_of_states": 1.2, "work_function_eV": 4.52, "excess_energy_eV_per_atom": 0.745, "excess_energy_per_nominal_surface_J_m2": 2.48, "moments_in_the_atoms'_spheres_muB": {"least": 0.76, "most": 0.86, "sum": 11.52}}, "RPBE": {"lengths_scaled_by": 1.026, "ballistic_conductance_along": {"[110]": {"in_quanta_of_2e2_over_h": 12.8, "per_area_of_the_cross_section_per_fOhm_m2": 1.59, "the_bulk's_per_fOhm_m2": 1.74, "over_the_bulk's": 0.913, "quanta_with_the_chemical_potential_shifted_by_eV": {"-0.2": 12.6, "-0.1": 11.6, "+0.1": 12.8, "+0.2": 11.2}, "percent_in_the_up_spin": 34, "conductivity_over_the_bulk's_if_all_states_had_one_lifetime": 0.939}}, "density_of_states_at_the_chemical_potential_per_eV_and_atom_of_the_conductor": 1.89, "the_bulk's_density_of_states": 1.73, "work_function_eV": 4.47, "excess_energy_eV_per_atom": 0.613, "excess_energy_per_nominal_surface_J_m2": 1.96, "moments_in_the_atoms'_spheres_muB": {"least": 0.71, "most": 0.75, "sum": 10.22}}}, "agreement_on_the_conductance_per_area": {"[110]": {"range_across_methods_as_percent_of_their_mean": 6, "it_is": "within 3% of the bulk's in at least one method"}}, "inside_the_wire": {"about": "In PBEsol. The shares of the conductance along [110] weigh each state by its projections on the atoms' spheres, which favour d orbitals.", "a_bond_joins_atoms_of_the_ideal_cut_within_A": 2.94, "percent_of_the_bulk's_bonds_lost": 25, "mean_change_in_a_bond's_length_percent": -1.4, "widest_distance_across_between_nuclei_A": 7.1, "percent_of_atoms_that_lost_a_bond": 71, "percent_of_the_conductance_on_those": 74}, "structure_in_PBEsol": {"repeat_A": [[2.4478, 0.0, 0.0]], "currents'_directions": {"[110]": [1.0, 0.0, 0.0]}, "atoms_A": [["Ni", 0.0, 5.274, 6.935], ["Ni", 1.224, 3.177, 6.935], ["Ni", 0.0, 3.876, 8.913], ["Ni", 1.224, 5.973, 8.914], ["Ni", 1.224, 7.391, 6.93], ["Ni", 1.224, 4.573, 4.937], ["Ni", 0.0, 6.625, 5.024], ["Ni", 0.0, 8.007, 8.881], ["Ni", 1.224, 1.759, 8.918], ["Ni", 0.0, 2.528, 5.007], ["Ni", 1.224, 4.577, 10.911], ["Ni", 0.0, 1.143, 6.967], ["Ni", 0.0, 6.622, 10.842], ["Ni", 0.0, 2.525, 10.824]], "their_moments_muB": [0.68, 0.68, 0.68, 0.68, 0.68, 0.68, 0.7, 0.71, 0.68, 0.71, 0.68, 0.71, 0.71, 0.7]}, "run_times": ["PBEsol relaxation of a bulk crystal, in VASP, 2 runs (1 atoms): 11 to 24 s each on 16 vCPUs (AMD EPYC, Intel Xeon).", "PBEsol bands of a bulk crystal, in VASP (1 atoms): 44 s on 16 vCPUs (AMD EPYC).", "r²SCAN relaxation of a bulk crystal, in VASP, 2 runs (1 atoms): 54 to 55 s each on 16 vCPUs (AMD EPYC, Intel Xeon).", "r²SCAN bands of a bulk crystal, in VASP (1 atoms): 229 s on 16 vCPUs (AMD EPYC).", "RPBE relaxation of a bulk crystal, in VASP, 2 runs (1 atoms): 16 to 18 s each on 16 vCPUs (AMD EPYC, Intel Xeon).", "RPBE bands of a bulk crystal, in VASP (1 atoms): 101 s on 16 vCPUs (AMD EPYC).", "PBEsol relaxation of a wire, in VASP, 3 runs (14 atoms): 336 to 609 s each on 16 vCPUs (AMD EPYC, Intel Xeon).", "PBEsol single point of a wire, in VASP, 5 runs (14 atoms): 297 to 470 s each on 16 vCPUs (AMD EPYC, Intel Xeon).", "PBEsol bands of a wire, in VASP (14 atoms): 1,527 s on 16 vCPUs (AMD EPYC).", "PBEsol single point of a bulk crystal, in VASP (1 atoms): 130 s on 16 vCPUs (AMD EPYC).", "r²SCAN bands of a wire, in VASP (14 atoms): 2,120 s on 16 vCPUs (Intel Xeon).", "r²SCAN single point of a wire, in VASP (14 atoms): 1,036 s on 16 vCPUs (AMD EPYC).", "r²SCAN single point of a bulk crystal, in VASP (1 atoms): 308 s on 16 vCPUs (AMD EPYC).", "RPBE bands of a wire, in VASP (14 atoms): 1,081 s on 16 vCPUs (Intel Xeon).", "RPBE single point of a wire, in VASP (14 atoms): 370 s on 16 vCPUs (AMD EPYC).", "RPBE single point of a bulk crystal, in VASP (1 atoms): 127 s on 16 vCPUs (Intel Xeon)."]}